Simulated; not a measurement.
{"formula": "ScIn2VO6", "space_group": "R3", "property": "phonon spectrum", "method": {"name": "harmonic phonons by finite displacements in r²SCAN+U", "program": "The DFT code for the forces and phonopy 4.13 for the interpolation, with our own scripts for the force constants and sums", "known_error": "In our tests of r²SCAN on magnetic insulators, mostly with a U, the highest optical frequency at Γ, without any longitudinal shift, was typically 1% from the measured one and at worst 35% (17 crystals), and the entropy, which lacks the spins' part, up to 22% too low (4)."}, "notes": ["The force constants are from frozen waves at 8 distinct wavevectors, on a superlattice that is at least 10 Å across.", "Its magnetic state has less symmetry than its space group, as has any distortion that comes with it, which can split modes, and where it makes two kinds of one named point, the softer is listed.", "The LO–TO splitting is from Born charges and ε∞ found by perturbation theory with PBEsol+U, on the crystal as relaxed in PBEsol+U, with a U of 2.4 eV on V, so the longitudinal modes and the highest frequency are less sure than the rest.", "The optical frequencies at Γ are without the shift of the longitudinal modes.", "The sums over the modes are given whether or not the crystal survives to each temperature, and leave out anharmonicity, thermal expansion and the spins' part.", "An instability between the calculated wavevectors could be missed, as could a weak one to a uniform strain.", "The Debye temperature is that of a Debye spectrum with the same mean frequency, and can lie far from the usual one, which rests on the sound waves.", "The dispersion's lines are in the reciprocal axes of the conventional cell, and run from Γ up to the wave that doubles the primitive cell. A point with * is interpolated, which is least sure for the lowest branches, and can make a real mode imaginary. At ζ = 0 the longitudinal modes have their shift for that direction. The moments make some equivalent directions unlike. Each line is only one of those, and its indices don't say which.", "Wavevectors q are in the reciprocal axes of the conventional cell.", "The remaining notes are on the crystal's structure and ground state.", "In our tests on oxides, the gap in r²SCAN with a U missed measured ones by 0.5 eV on average, and was about as often too wide as too narrow.", "r²SCAN+U can choose the wrong magnetic order, or give one to a crystal that really has none."], "values": {"has_imaginary_modes": false, "highest_frequency_cm-1": 664, "optical_frequencies_at_gamma_cm-1": [143, 173, 174, 198, 230, 230, 261, 262, 279, 279, 291, 321, 322, 346, 362, 364, 386, 421, 421, 474, 479, 479, 489, 560, 567, 567, 646], "highest_longitudinal_frequency_at_gamma_cm-1": 654, "frequencies_at_zone_boundary_cm-1": {"q = (0, 1/2, 1)": [96, 116, 123, 125, 128, 174, 207, 207, 212, 254, 270, 286, 305, 315, 321, 333, 354, 366, 375, 408, 438, 452, 465, 487, 506, 517, 562, 588, 633, 639], "q = (1/2, 0, 1/2)": [99, 107, 112, 116, 136, 138, 231, 246, 249, 260, 275, 281, 291, 298, 312, 322, 336, 356, 376, 393, 419, 437, 460, 480, 506, 513, 593, 595, 640, 646], "q = (0, 0, 3/2)": [102, 103, 115, 115, 128, 137, 244, 256, 257, 260, 275, 275, 288, 289, 317, 317, 340, 342, 380, 389, 431, 431, 512, 512, 531, 540, 540, 540, 641, 664]}, "dispersion_cm-1": {"(ζ, 0, 0)": {"ζ = 0": [0, 0, 0, 143, 173, 175, 198, 230, 234, 262, 270, 279, 291, 302, 322, 326, 346, 364, 368, 386, 421, 474, 476, 479, 489, 560, 566, 567, 640, 646], "ζ = 3/4*": [86, 97, 120, 134, 137, 148, 204, 238, 255, 264, 268, 284, 294, 302, 316, 323, 342, 355, 374, 407, 427, 451, 467, 491, 510, 523, 566, 577, 640, 652], "ζ = 3/2": [96, 116, 123, 125, 128, 174, 207, 207, 212, 254, 270, 286, 305, 315, 321, 333, 354, 366, 375, 408, 438, 452, 465, 487, 506, 517, 562, 588, 633, 639]}, "(ζ, ζ, 0)": {"ζ = 0": [0, 0, 0, 143, 173, 175, 198, 230, 234, 262, 270, 279, 291, 302, 322, 326, 346, 363, 369, 386, 421, 474, 476, 479, 489, 560, 566, 567, 641, 646], "ζ = 1/3*": [98, 109, 114, 119, 134, 145, 204, 228, 253, 262, 275, 281, 294, 305, 320, 336, 344, 360, 381, 402, 423, 434, 462, 481, 500, 514, 587, 597, 635, 640], "ζ = 1/2": [96, 116, 123, 125, 128, 174, 207, 207, 212, 254, 270, 286, 305, 315, 321, 333, 354, 366, 375, 408, 438, 452, 465, 487, 506, 517, 562, 588, 633, 639]}, "(0, 0, ζ)": {"ζ = 0": [0, 0, 0, 143, 173, 173, 209, 230, 230, 261, 262, 279, 279, 321, 322, 343, 362, 364, 385, 390, 421, 421, 479, 479, 488, 560, 567, 567, 633, 654], "ζ = 3/4*": [55, 64, 104, 138, 150, 153, 210, 233, 248, 265, 268, 285, 287, 308, 318, 325, 343, 363, 382, 394, 421, 433, 487, 492, 507, 554, 556, 559, 637, 660], "ζ = 3/2": [102, 103, 115, 115, 128, 137, 244, 256, 257, 260, 275, 275, 288, 289, 317, 317, 340, 342, 380, 389, 431, 431, 512, 512, 531, 540, 540, 540, 641, 664]}}, "density_of_states": {"bin_width_cm-1": 40, "percent_of_modes": [0, 1, 8, 10, 1, 7, 10, 11, 10, 6, 6, 6, 8, 2, 6, 3, 3]}, "mean_frequency_cm-1": 341, "mean_frequency_by_element_cm-1": {"Sc": 282, "In": 167, "V": 287, "O": 418}, "debye_temperature_of_the_mean_frequency_K": 654, "widest_gap_cm-1": 35, "branch_groups": [{"branches": 6, "range_cm-1": [0, 175], "kinetic_energy_percent": {"In": 76, "O": 11}}, {"branches": 22, "range_cm-1": [198, 597], "kinetic_energy_percent": {"O": 70, "V": 12, "Sc": 12}}, {"branches": 2, "range_cm-1": [632, 664], "kinetic_energy_percent": {"O": 91}}], "zero_point_energy_meV_per_atom": 63.4, "vibrational_free_energy_meV_per_atom": {"50 K": 63, "100 K": 62, "200 K": 54, "298 K": 38, "600 K": -47, "1000 K": -217}, "vibrational_entropy_J_per_K_mol_atoms": {"50 K": 1.0, "100 K": 4.1, "200 K": 12.0, "298 K": 19.0, "600 K": 34.2, "1000 K": 46.5}, "isochoric_heat_capacity_J_per_K_mol_atoms": {"50 K": 2.4, "100 K": 7.4, "200 K": 15.5, "298 K": 19.6, "600 K": 23.4, "1000 K": 24.3}, "isochoric_specific_heat_at_298_K_J_per_g_K": 0.464, "mean_on_site_force_constant_N_per_m": {"Sc": 242, "In": 252, "V": 283, "O": 182}, "rms_displacement_along_one_axis_at_298_K_Å": {"Sc": 0.067, "In": 0.067, "V": 0.063, "O": 0.077}, "rms_displacement_along_one_axis_at_0_K_Å": {"Sc": 0.04, "In": 0.033, "V": 0.037, "O": 0.055}, "rms_displacement_by_axis_at_298_K_Å": {"Sc": {"c": 0.069, "perpendicular to c": 0.066}, "In": {"c": 0.072, "perpendicular to c": 0.065}, "V": {"c": 0.065, "perpendicular to c": 0.061}, "O": {"c": 0.082, "perpendicular to c": 0.074}}}, "structure": {"cell": {"a": 5.355, "c": 14.255}, "sites": [["Sc", "3a", 0, 0, 0], ["In", "3a", 0, 0, 0.2131], ["In", "3a", 0, 0, 0.7173], ["V", "3a", 0, 0, 0.5044], ["O", "9b", 0.015, 0.3774, 0.7698], ["O", "9b", 0.0203, 0.7165, 0.6004]], "relaxed_in": "r²SCAN+U (U = 1 eV on V)", "starting_structure": "a calculated one from the Alexandria database"}, "ground_state": {"method": "r²SCAN+U", "program": "dft", "energy_above_hull_meV_per_atom": 54, "magnetic_order": "antiferromagnetic"}, "notes_on_the_results": {"notes": ["The zone's boundary is listed only where a wave doubles the cell. The softest mode there has 72% of its kinetic energy on In and 14% on O. In moves furthest.", "The forces are those of its calculated antiferromagnetic order at 0 K."]}, "run_times": {"this_property": ["r²SCAN+U single point, 280 runs (spin-polarised): from 20 s (20 atoms, 108 k-points) to 2.0 min (40 atoms, 54 k-points) on 16 vCPUs, summing to 3.9 h.", "PBEsol+U single point, 4 runs (20 atoms, spin-polarised): from 12 s (24 k-points, light settings) to 18 s (36 k-points) on 4 vCPUs (AMD EPYC), summing to 64 s.", "PBEsol+U single point (20 atoms, 168 k-points, spin-polarised): 30 s on 16 vCPUs (AMD EPYC).", "PBEsol+U search for the lowest filling of the orbitals, 2 runs (20 atoms, 12 k-points, spin-polarised, light settings): 8 to 49 s each on 4 vCPUs (AMD EPYC).", "PBEsol+U relaxation (20 atoms, 36 k-points, spin-polarised, 5 steps): 17 s on 16 vCPUs (AMD EPYC).", "PBEsol+U single point with band energies, 2 runs (20 atoms, 168 k-points, spin-polarised): 22 s (bands at 14 k-points) and 59 s (bands at 275 k-points) on 16 vCPUs (AMD EPYC).", "PBEsol+U DFPT permittivity and Born charges with their ground state (20 atoms, 96 k-points, further k-points of its own for the field's response, spin-polarised): 2.5 min on 16 vCPUs (AMD EPYC).", "phonopy, phonon spectrum and thermal properties from given force constants (10 atoms): 7 s on 4 vCPUs (AMD EPYC).", "phonopy, phonon density of states from given force constants (10 atoms): 4 s on 4 vCPUs (AMD EPYC).", "phonopy, phonon dispersion from given force constants (10 atoms): 2 s on 4 vCPUs (AMD EPYC).", "Together these used 64 vCPU-hours."]}}